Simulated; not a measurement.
{"material": "amorphous SiO₂/largely crystalline HfO₂ with an oxide layer of 75% Nd and 25% Sr", "family": "dipole layers between amorphous silica and largely crystalline hafnia", "design": {"dopant": "Nd", "codopant": "Sr", "share": 25}, "added_cations_1e14_per_cm2": {"Nd": 5.44, "Sr": 1.81}, "method": "Learned potentials made this structure. NEP89 quenched the two films, and PET-MAD relaxed them, and then, with every mass set to 25 u, melted the middle of the stack at 5000 K, held it at 3200 K for 4.5 ps, cooled it to 1400 K in 9 ps and then to 100 K, and relaxed it. r²SCAN in our DFT code at 500 eV (PAW, Γ point, dipole correction) then relaxed it for up to 12 steps, towards 0.12 eV/Å. Atoms tagged 0 stayed where the potentials put them, and those tagged 2 moved as one body. The undoped stacks' and crystalline oxides' values were calculated beforehand in our DFT code, with the same PAW files. A threshold shift is the vacuum step of a blank, which is the same stack with a layer of HfO₂, less this stack's. The learned potential is poor for open 4f shells, so it melted La in place of Nd, and only the DFT relaxation tells the two apart. There Nd is trivalent, with its 4f electrons held in the core, so their levels are left out of the gap.", "check_against_measurements": "This method missed its check: for six elements, differences between mean shifts were 0.32 V off, where 0.25 was allowed and predicting no change gives 0.44. That supports a large change's direction, and not its size. The other quantities are unchecked. No measured shift was compared for Nd. Measured with Sr alone, in other stacks: the most negative of five caps of unknown dose (Kirsch et al., Applied Physics Letters, 2008), whose shifts were 0.25 to 0.6 V in size (Sivasubramani et al., VLSI Symposium 2007).", "limits": "There is no silicon channel, gate metal or fixed charge, and the layer was put at the interface by hand. The potentials have no explicit long-range electrostatics. PET-MAD's energies favour large dipoles more than r²SCAN's do, so it probably exaggerates differences between layers. The slab's free faces can set its gap. The melt's height is fixed by an assumed volume for each oxide, which the added thickness mostly repeats.", "note": "This is one small glass. Its step scatters from glass to glass by 0.6 to 1.2 V, depending on the layer, so only the mean of many is a prediction. A state's shares are as our DFT code divides it among the atoms, and another division would give other shares.", "caution": "Some of these results are doubtful; see the notes after them.", "zero_of_the_shifts": "The blank only adds HfO₂ to HfO₂, which should shift nothing, yet its vacuum step lies 0.26 ± 0.05 V from that of the stack with no layer, for an unknown cause. So the zero of these shifts is unsure by about that much, and those from the blank were mostly more negative than the measured ones.", "threshold_shift_of_all_cells_V": {"mean": -0.916, "standard_error": 0.079, "cells": 127, "mean_from_the_stack_with_no_layer": -0.652}, "r2SCAN": {"vacuum_step_hafnia_less_silica_eV": -0.09, "slab_gap_eV": 3.904, "highest_filled_state_shares": {"Si": 0.0, "O": 0.95, "Hf": 0.01, "Sr": 0.01, "Nd": 0.04}, "lowest_empty_state_shares": {"Si": 0.22, "O": 0.7, "Hf": 0.01, "Sr": 0.03, "Nd": 0.05}, "threshold_shift_V": -1.827, "largest_force_left_eV_per_angstrom": 0.067, "dopants": {"Nd": {"effective_coordination_number": 5.51, "oxygen_bond_angstrom": 2.384, "share_of_its_oxygens_on_Si": 0.5, "share_of_its_oxygens_on_Hf": 0.55}, "Sr": {"effective_coordination_number": 5.44, "oxygen_bond_angstrom": 2.543, "share_of_its_oxygens_on_Si": 0.62, "share_of_its_oxygens_on_Hf": 0.31}}, "Si_O_Si_bridges": 42, "oxygens_on_one_Si": 12, "O_O_bonds": 0}, "structure_from_the_learned_potentials": {"cell_angstrom": [10.5, 10.5, 29.0], "elements": "Si Si O O Si O Si O O O O O Si O O O Si O O O O Si O O Si O O O O O Si O O O O O O Si O O Si O O O Si O O O O O O Si O Si O O O Si O Si Si O Si Si Si Si Si O Si O Si O O O O Hf O Hf O O Hf O O Hf Hf Hf O Hf Hf O Hf O O O O O O O O Hf Hf O O O Hf Hf O Hf O O O O O Hf O O Hf Hf O O O Hf O O O O O Hf O O O Hf Hf O O O O Hf Hf Hf O O O O O O Sr Nd O Nd Nd O O Sr O Nd O O O Nd O O Nd", "tags": "1110110010101001010011110011100110001110111001110010000001111010000001102221222211111211211112222121222122122211211222111121112111222122112121211111111111111111111", "positions_angstrom": [[8.613, 8.199, 11.017], [8.844, 7.164, 13.93], [9.641, 7.586, 9.853], [8.092, 8.083, 7.608], [0.161, 2.53, 8.949], [8.861, 1.405, 12.044], [3.524, 4.917, 7.634], [3.116, 3.634, 6.689], [2.082, 8.456, 9.725], [4.098, 6.416, 5.142], [4.027, 6.407, 11.545], [0.769, 2.7, 5.713], [1.252, 7.577, 14.223], [2.774, 8.664, 6.112], [2.64, 6.227, 7.275], [7.666, 1.576, 9.566], [5.498, 5.743, 5.774], [2.386, 4.481, 11.897], [1.29, 6.825, 5.186], [4.812, 10.078, 5.706], [1.27, 9.168, 14.168], [4.52, 6.224, 9.988], [9.219, 7.932, 12.486], [5.665, 9.512, 13.736], [6.309, 0.128, 5.9], [5.06, 5.32, 7.28], [6.365, 1.509, 14.235], [4.53, 7.71, 9.327], [3.44, 5.126, 9.275], [6.863, 2.955, 7.343], [2.055, 2.389, 6.669], [5.193, 1.841, 9.237], [1.814, 6.776, 12.873], [10.346, 6.828, 7.527], [1.585, 2.335, 8.227], [8.13, 5.674, 8.621], [1.235, 2.223, 12.538], [8.758, 0.865, 10.543], [8.435, 9.744, 10.635], [6.619, 6.899, 5.718], [1.86, 3.018, 11.341], [0.711, 3.517, 10.182], [4.079, 10.141, 10.522], [3.594, 10.123, 8.141], [2.75, 7.057, 5.881], [8.142, 4.563, 11.122], [5.855, 5.346, 9.962], [3.107, 2.206, 10.687], [6.418, 1.572, 5.141], [9.166, 7.465, 5.286], [10.122, 1.185, 9.666], [3.431, 10.082, 6.535], [10.021, 4.987, 5.776], [7.791, 7.989, 6.001], [2.642, 0.963, 6.171], [6.151, 4.342, 5.167], [6.517, 0.387, 7.485], [3.058, 5.712, 12.695], [10.309, 6.875, 14.58], [3.496, 9.069, 9.429], [4.412, 1.238, 10.556], [9.66, 3.036, 7.696], [7.436, 5.594, 10.173], [9.029, 7.041, 8.447], [10.364, 6.546, 5.916], [6.956, 3.012, 5.71], [6.589, 1.735, 8.37], [8.534, 3.008, 5.314], [9.867, 3.431, 6.121], [7.868, 5.886, 13.76], [5.259, 0.592, 13.431], [7.341, 9.453, 5.448], [5.937, 7.423, 23.853], [8.33, 9.172, 21.846], [3.13, 0.422, 23.8], [5.381, 3.942, 18.358], [5.608, 2.173, 22.042], [9.747, 0.419, 22.331], [5.937, 0.423, 23.853], [3.08, 9.174, 21.844], [0.311, 7.452, 18.474], [4.029, 2.205, 18.218], [1.744, 3.921, 19.617], [2.768, 2.249, 19.793], [3.274, 5.667, 16.343], [7.081, 9.172, 23.431], [1.726, 6.061, 17.811], [8.442, 2.018, 19.666], [4.495, 7.423, 22.326], [4.26, 7.442, 20.155], [2.758, 9.263, 19.692], [9.552, 0.206, 15.995], [7.029, 7.51, 19.861], [5.608, 5.672, 22.041], [3.079, 2.174, 21.844], [0.688, 0.419, 23.857], [3.079, 5.676, 21.844], [5.17, 0.462, 16.572], [8.378, 3.923, 23.805], [8.311, 5.803, 19.674], [1.833, 5.67, 23.431], [5.937, 3.924, 23.855], [0.358, 9.171, 22.043], [4.914, 4.223, 16.423], [7.082, 5.672, 23.432], [1.833, 2.17, 23.431], [9.48, 5.971, 18.06], [7.082, 2.171, 23.432], [0.687, 3.92, 23.859], [3.128, 3.922, 23.799], [6.683, 5.452, 18.532], [1.682, 7.475, 19.99], [8.329, 2.174, 21.847], [5.509, 7.478, 18.489], [6.723, 9.245, 18.029], [3.129, 7.423, 23.802], [9.745, 7.42, 22.332], [4.496, 3.923, 22.327], [1.712, 0.58, 19.364], [9.025, 3.931, 20.146], [4.32, 3.959, 20.173], [2.744, 5.686, 19.717], [0.357, 5.67, 22.044], [4.192, 9.199, 18.296], [2.209, 4.086, 15.916], [9.558, 7.442, 20.198], [0.357, 2.171, 22.046], [5.466, 0.488, 18.579], [4.177, 0.43, 20.209], [1.583, 9.01, 17.835], [0.689, 7.42, 23.856], [1.834, 9.169, 23.43], [9.745, 3.92, 22.332], [9.542, 9.099, 18.171], [8.378, 7.423, 23.806], [8.379, 0.421, 23.804], [7.036, 0.409, 19.895], [8.171, 9.219, 19.69], [4.497, 0.424, 22.328], [0.236, 0.281, 17.637], [5.608, 9.173, 22.041], [9.524, 0.353, 20.232], [8.329, 5.674, 21.846], [6.721, 2.42, 18.492], [4.145, 5.758, 18.26], [9.498, 2.92, 14.63], [1.274, 6.375, 10.125], [3.734, 2.346, 15.707], [1.708, 0.874, 16.301], [7.334, 10.237, 15.748], [7.946, 3.295, 13.174], [3.756, 0.72, 14.047], [5.324, 1.288, 11.918], [10.451, 4.038, 16.8], [7.931, 8.182, 14.799], [5.813, 7.174, 14.16], [9.765, 1.991, 18.142], [3.93, 5.526, 14.025], [7.364, 7.184, 10.783], [0.232, 0.969, 14.078], [4.986, 7.325, 16.318], [2.319, 7.232, 15.4], [3.196, 9.469, 15.967]]}, "structure_after_r2SCAN": {"cell_angstrom": [10.5, 10.5, 29.0], "elements": "Si Si O O Si O Si O O O O O Si O O O Si O O O O Si O O Si O O O O O Si O O O O O O Si O O Si O O O Si O O O O O O Si O Si O O O Si O Si Si O Si Si Si Si Si O Si O Si O O O O Hf O Hf O O Hf O O Hf Hf Hf O Hf Hf O Hf O O O O O O O O Hf Hf O O O Hf Hf O Hf O O O O O Hf O O Hf Hf O O O Hf O O O O O Hf O O O Hf Hf O O O O Hf Hf Hf O O O O O O Sr Nd O Nd Nd O O Sr O Nd O O O Nd O O Nd", "tags": "1110110010101001010011110011100110001110111001110010000001111010000001102221222211111211211112222121222122122211211222111121112111222122112121211111111111111111111", "positions_angstrom": [[8.551, 8.265, 10.944], [8.694, 7.265, 13.87], [9.622, 7.636, 9.833], [8.092, 8.083, 7.608], [0.162, 2.54, 8.95], [8.846, 1.495, 11.993], [3.524, 4.917, 7.634], [3.116, 3.634, 6.689], [2.101, 8.446, 9.701], [4.098, 6.416, 5.142], [3.992, 6.623, 11.439], [0.769, 2.7, 5.713], [1.064, 7.834, 13.912], [2.774, 8.664, 6.112], [2.64, 6.227, 7.275], [7.645, 1.646, 9.567], [5.498, 5.743, 5.774], [2.389, 4.677, 11.701], [1.29, 6.825, 5.186], [4.812, 10.078, 5.706], [0.987, 9.409, 13.744], [4.509, 6.311, 9.917], [9.076, 8.014, 12.427], [5.633, 9.692, 13.556], [6.309, 0.128, 5.9], [5.06, 5.32, 7.28], [6.377, 1.674, 14.033], [4.565, 7.78, 9.22], [3.444, 5.164, 9.256], [6.863, 2.955, 7.343], [2.055, 2.389, 6.669], [5.145, 1.864, 9.131], [1.625, 6.938, 12.605], [10.346, 6.828, 7.527], [1.585, 2.335, 8.227], [8.13, 5.674, 8.621], [1.448, 2.479, 12.646], [8.735, 0.915, 10.512], [8.387, 9.81, 10.567], [6.619, 6.899, 5.718], [1.898, 3.152, 11.315], [0.685, 3.535, 10.176], [4.025, 10.209, 10.509], [3.594, 10.123, 8.141], [2.75, 7.057, 5.881], [8.118, 4.646, 11.101], [5.819, 5.396, 9.952], [3.086, 2.306, 10.595], [6.418, 1.572, 5.141], [9.166, 7.465, 5.286], [10.109, 1.189, 9.64], [3.431, 10.082, 6.535], [10.021, 4.987, 5.776], [7.791, 7.989, 6.001], [2.642, 0.963, 6.171], [6.151, 4.342, 5.167], [6.517, 0.387, 7.485], [2.94, 5.951, 12.517], [10.205, 7.049, 14.459], [3.498, 9.097, 9.426], [4.368, 1.309, 10.467], [9.66, 3.036, 7.696], [7.4, 5.648, 10.144], [9.029, 7.041, 8.447], [10.364, 6.546, 5.916], [6.956, 3.012, 5.71], [6.589, 1.735, 8.37], [8.534, 3.008, 5.314], [9.867, 3.431, 6.121], [7.708, 5.99, 13.689], [5.231, 0.773, 13.273], [7.341, 9.453, 5.448], [5.573, 7.787, 23.408], [7.965, 9.536, 21.401], [2.765, 0.786, 23.356], [5.069, 4.265, 17.947], [5.244, 2.537, 21.597], [9.382, 0.783, 21.886], [5.572, 0.787, 23.409], [2.715, 9.538, 21.399], [-0.01, 7.802, 18.024], [3.712, 2.533, 17.772], [1.408, 4.254, 19.111], [2.441, 2.595, 19.35], [3.02, 5.955, 15.96], [6.716, 9.536, 22.986], [1.415, 6.413, 17.379], [8.137, 2.376, 19.219], [4.131, 7.787, 21.882], [3.903, 7.806, 19.72], [2.437, 9.596, 19.255], [9.31, 0.463, 15.582], [6.712, 7.857, 19.461], [5.244, 6.036, 21.596], [2.715, 2.538, 21.399], [0.323, 0.783, 23.412], [2.715, 6.04, 21.4], [4.913, 0.781, 16.182], [8.013, 4.287, 23.36], [7.993, 6.156, 19.228], [1.468, 6.034, 22.987], [5.572, 4.288, 23.41], [-0.007, 9.535, 21.599], [4.618, 4.484, 16.032], [6.718, 6.036, 22.987], [1.468, 2.534, 22.987], [9.144, 6.341, 17.609], [6.717, 2.535, 22.987], [0.323, 4.284, 23.415], [2.763, 4.286, 23.355], [6.354, 5.8, 18.122], [1.338, 7.82, 19.556], [7.964, 2.538, 21.402], [5.209, 7.8, 18.104], [6.427, 9.576, 17.643], [2.764, 7.787, 23.358], [9.38, 7.784, 21.887], [4.132, 4.287, 21.882], [1.396, 0.925, 18.919], [8.719, 4.29, 19.7], [3.962, 4.285, 19.742], [2.393, 6.027, 19.274], [-0.008, 6.034, 21.6], [3.882, 9.548, 17.87], [1.935, 4.417, 15.523], [9.231, 7.797, 19.75], [-0.008, 2.535, 21.602], [5.152, 0.846, 18.164], [3.838, 0.789, 19.774], [1.288, 9.342, 17.387], [0.324, 7.784, 23.412], [1.469, 9.533, 22.986], [9.38, 4.284, 21.888], [9.228, 9.462, 17.745], [8.014, 7.787, 23.361], [8.014, 0.785, 23.359], [6.724, 0.766, 19.46], [7.859, 9.572, 19.27], [4.132, 0.788, 21.884], [-0.034, 0.6, 17.219], [5.243, 9.537, 21.596], [9.199, 0.705, 19.799], [7.964, 6.038, 21.402], [6.42, 2.781, 18.082], [3.841, 6.079, 17.865], [9.433, 3.168, 14.385], [1.229, 6.375, 9.966], [3.361, 2.627, 15.341], [1.487, 1.176, 15.872], [7.14, 10.367, 15.513], [7.792, 3.437, 13.087], [3.703, 0.919, 13.79], [5.352, 1.426, 11.754], [10.213, 4.382, 16.454], [7.774, 8.287, 14.711], [5.694, 7.381, 13.959], [9.459, 2.302, 17.704], [3.8, 5.806, 13.845], [7.305, 7.262, 10.664], [0.018, 1.167, 13.771], [4.8, 7.666, 15.98], [2.227, 7.614, 15.02], [3.008, 9.787, 15.612]]}, "notes_on_the_results": {"known_limit": "Where our DFT code holds a lanthanide's 4f shell in the core, it uses pslibrary's PAW files with an added f projector. That projector was set by agreement with VASP, so a repeat in VASP isn't wholly independent. "}, "run_times": ["melt and quench of 2 cells with the learned potential PET-MAD, 64 runs (163 atoms): 2,033 to 6,012 s each on 4 vCPUs (AMD EPYC, Intel Xeon).", "r²SCAN relaxation in our DFT code, 127 runs (163 atoms): 137 to 803 s each on 16 vCPUs (AMD EPYC, Intel Xeon).", "HSE06 single point in our DFT code, 4 runs (163 atoms): 498 to 912 s each on 16 vCPUs (AMD EPYC, Intel Xeon)."]}